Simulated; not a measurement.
{"formula": "WMo2Te6", "space_group": "P3m1", "property": "lattice thermal conductivity", "of": {"temperature_K": 300}, "method": {"name": "harmonic phonons by finite displacements in r²SCAN+rVV10", "program": "Our DFT code for the forces and phonopy 4.13 for the interpolation, with our own scripts for the force constants and sums", "known_error": "In our tests of r²SCAN, 11 of 136 crystals with a measured structure had an imaginary mode, and in 7 crystals whose lowest mode was at 20i to 73i cm⁻¹, VASP's lay within 9 cm⁻¹ of it."}, "notes": ["The values leave out spin–orbit coupling.", "The remaining notes are on the crystal's structure and ground state.", "Without spin–orbit coupling, a narrow gap in r²SCAN+rVV10 of a compound of Sb, Te, Hg or Tl can be too wide as well as too narrow.", "With spin–orbit coupling a gap in r²SCAN+rVV10 is usually too narrow, so it needn't be nearer the real one than the gap without."], "caution": "Some of these results are doubtful; see the notes after them.", "values": {"conductivity_W_per_m_K": null}, "structure": {"cell": {"a": 3.54, "c": 22.029}, "sites": [["W", "1a", 0, 0, 0], ["Mo", "1a", 0, 0, 0.3557], ["Mo", "1b", "1/3", "2/3", 0.6777], ["Te", "1a", 0, 0, 0.5962], ["Te", "1a", 0, 0, 0.7592], ["Te", "1b", "1/3", "2/3", 0.0816], ["Te", "1b", "1/3", "2/3", 0.2743], ["Te", "1b", "1/3", "2/3", 0.4372], ["Te", "1b", "1/3", "2/3", 0.9183]], "relaxed_in": "r²SCAN+rVV10", "starting_structure": "a calculated one from the Alexandria database"}, "ground_state": {"method": "r²SCAN+rVV10", "program": "our DFT code", "energy_above_hull_meV_per_atom": 22, "magnetic_order": "none"}, "notes_on_the_results": {"notes": ["No conductivity was calculated, since the Boltzmann equation needs every phonon to be real.", "There are imaginary modes at 1 of the 4 wavevectors that were calculated. The lowest calculated mode is 8i cm⁻¹ at A. It has 67% of its kinetic energy on Te, 17% on W and 16% on Mo, and moves the atoms mostly perpendicular to c. So the crystal would probably distort at 0 K, unless zero-point motion prevents it. Heat can make such a structure stable, which harmonic phonons can't show."]}, "run_times": {"this_property": ["Our DFT code, r²SCAN+rVV10 single point (9 atoms, 288 k-points): 29 s on 4 vCPUs (AMD EPYC).", "Our DFT code, r²SCAN+rVV10 single point, 63 runs: from 16 s (9 atoms, 288 k-points) to 50 s (18 atoms, 144 k-points) on 16 vCPUs (AMD EPYC), summing to 37 min.", "Our DFT code, r²SCAN DFPT permittivity and Born charges with their ground state (9 atoms, 144 k-points, further k-points of its own for the field's response): 34 s on 16 vCPUs (AMD EPYC).", "phonopy, phonon spectrum and thermal properties from given force constants (9 atoms): 2 s on 4 vCPUs (Intel Xeon).", "phonopy, phonon density of states from given force constants (9 atoms): 3 s on 4 vCPUs (Intel Xeon).", "Together these used 10 vCPU-hours."]}}